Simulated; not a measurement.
{"formula": "YCuSe2", "space_group": "P3m1", "property": "infrared spectrum", "method": {"name": "r²SCAN, from the harmonic vibrations at Γ and the Born charges", "program": "dft", "known_error": "In our tests of r²SCAN on 200 measured infrared and Raman lines of 41 crystals, half of the frequencies were within 1.6% and nine in ten within 7%, soft ones worst, but no intensity was compared with a measurement."}, "notes": ["By symmetry, the optical modes are 3A1 + 3E, seen in both Raman and infrared spectra.", "Only a few kinds of bond are examined in naming a mode's motion, so it may also stretch others.", "The lines are at their harmonic, transverse frequencies. Stability away from Γ wasn't calculated. Intensities are areas, averaged over directions and for a mole of the formula as it's written. A relative one has the largest as 100. Brackets give the direction of the field that is absorbed. Only the main shares of the kinetic energy are given.", "The remaining notes are on the crystal's structure and ground state.", "r²SCAN puts Cu's and Ag's filled d levels too high, so such a compound's gap is typically 0.6 to 1.1 eV too narrow, and can close."], "caution": "The crystal's structure or ground state is in some doubt; see the notes after the results.", "values": {"infrared_active_lines": 6, "strongest_line_cm-1": 163, "its_intensity_km_per_mol": 498, "total_intensity_km_per_mol": 941, "highest_polar_longitudinal_frequency_cm-1": 246, "lines": [{"frequency_cm-1": 79, "symmetry": "E (⊥ c)", "relative_intensity": 2, "raman_active": true, "kinetic_energy": "Cu 51%, Se 30%, Y 18%"}, {"frequency_cm-1": 134, "symmetry": "A1 (∥ c)", "relative_intensity": 5, "raman_active": true, "kinetic_energy": "Cu 58%, Se 41%"}, {"frequency_cm-1": 159, "symmetry": "E (⊥ c)", "relative_intensity": 46, "raman_active": true, "kinetic_energy": "Se 60%, Y 35%"}, {"frequency_cm-1": 163, "symmetry": "E (⊥ c)", "relative_intensity": 100, "raman_active": true, "kinetic_energy": "Se 59%, Cu 23%, Y 18%", "motion": "stretches Cu–Se"}, {"frequency_cm-1": 185, "symmetry": "A1 (∥ c)", "relative_intensity": 4, "raman_active": true, "kinetic_energy": "Se 45%, Y 36%, Cu 19%"}, {"frequency_cm-1": 221, "symmetry": "A1 (∥ c)", "relative_intensity": 31, "raman_active": true, "kinetic_energy": "Se 63%, Y 34%"}]}, "structure": {"cell": {"a": 4.08, "c": 6.404}, "sites": [["Y", "1a", 0, 0, 0], ["Cu", "1b", "1/3", "2/3", 0.3844], ["Se", "1b", "1/3", "2/3", 0.7628], ["Se", "1c", "2/3", "1/3", 0.2737]], "relaxed_in": "r²SCAN", "starting_structure": "a calculated one from the Materials Project"}, "ground_state": {"method": "r²SCAN", "program": "dft", "energy_above_hull_meV_per_atom": 12, "magnetic_order": "none"}, "notes_on_the_results": {"notes": ["The Born charges, as means over directions and each element's atoms, are 3.79 for Y, 0.90 for Cu and −2.35 for Se. A line's dipole needn't follow from the mean Born charges, since their principal values run from 2.91 to 4.23 for Y and from −2.67 to −1.61 for Se.", "The remaining notes are on the crystal's structure and ground state.", "Another structure of this formula, one built by analogy with a form of CuScSe₂, in space group C2/m, lies 9 meV per atom below the crystal."]}, "run_times": {"this_property": ["r²SCAN DFPT Γ-point phonons, permittivity and Born charges with their ground state (4 atoms, 240 k-points, further k-points of its own for the field's response): 39 s on 4 vCPUs (AMD EPYC)."]}}